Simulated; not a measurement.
{"formula": "Sr3MgIr2O9", "space_group": "P-3m1", "property": "orbital make-up of the electronic states", "method": {"name": "r²SCAN, with Löwdin's projections of the states", "program": "our DFT code", "known_error": "In our tests on 61 crystals, our DFT code and VASP agreed within 0.05 eV on a centre and 1 point on a share nine times in ten, but another choice of orbitals often changes a share by 10 to 60% of itself, and typically moves a centre by 0.1 eV, or by 0.3 for an early metal's d and 0.7 for a metal's p."}, "notes": ["Our DFT code projects the states on free atoms' orbitals, made orthogonal by Löwdin's method, and our own script averages over energy, so counts and shares are approximate.", "A shell's centre is the mean energy of the middle 80% of its filled states, over all its element's atoms, and its marks are the means around their 10% and 90% points. Its count includes its share of the bonds, so a formally empty shell has one too.", "What a shell has below the lowest energy that is counted, as in the 2s bands of N, O and F, is left out, so its count can be short.", "Energies are from the Fermi level, and states are counted down to −12 eV. A shell may have gaps between its marks, so its centre is a mean and needn't be a level. Weight in a distant band can pull a mark far out, and the centre too.", "Densities of states are of both spins, and are converged to about 5%, except beside narrow peaks and in dips. Those at the Fermi level are averaged over about 0.1 eV, so beside a steep edge they take in its tail.", "The rest of the states lies in shells that aren't named, such as most elements' outer s, or in no orbital, as between the atoms. Most metals' empty p shells aren't projected on, so their neighbours' counts and shares take in part of that weight.", "The empty d shell of Sr is projected on for the shares, and not for the counts.", "The d shell of Sr is wide enough to take in part of the neighbours' states, so its weight at the Fermi level can be too high.", "These states are calculated without spin–orbit coupling, which would split Ir 5d.", "The remaining notes are on the crystal's structure and ground state.", "Without a U, r²SCAN can turn an insulating oxide or halide with moments into a metal.", "The magnetic orders were compared without spin–orbit coupling, which is strong on Ir, and can change which is lowest.", "r²SCAN can give a metal moments that are too large, or that the real one lacks, and can choose the wrong order."], "caution": "The crystal's structure or ground state is in some doubt; see the notes after the results.", "structure": {"cell": {"a": 5.58, "c": 6.843}, "sites": [["Sr", "1a", 0, 0, 0], ["Sr", "2d", "1/3", "2/3", 0.3445], ["Mg", "1b", 0, 0, 0.5], ["Ir", "2d", "1/3", "2/3", 0.8324], ["O", "3e", 0.5, 0, 0], ["O", "6i", 0.1708, 0.8292, 0.6721]], "relaxed_in": "r²SCAN", "starting_structure": "a calculated one from the Alexandria database"}, "values": {"filled_shells": {"Ir 5d": {"electrons_per_atom": 6.3, "centre_eV": -4.97, "lower_mark_eV": -7.9, "upper_mark_eV": -0.6}, "O 2p": {"electrons_per_atom": 5.1, "centre_eV": -3.9, "lower_mark_eV": -7.1, "upper_mark_eV": -1.5}}, "states_at_the_fermi_level_per_eV_per_atom": 0.16, "mean_states_per_eV_per_atom_in_ranges_from_the_fermi_level": {"−1.5 to 0 eV": 0.31, "−0.3 to 0 eV": 0.15, "0 to 0.3 eV": 0.18, "0 to 1.5 eV": 0.18}, "shares_at_the_fermi_level_percent": {"Ir 5d": 49, "O 2p": 47, "Sr 4d": 3, "the rest": 2}, "states_at_the_fermi_level_per_eV_per_atom_of_its_element": {"Sr 4d": 0.02, "Ir 5d": 0.57, "O 2p": 0.12}}, "ground_state": {"method": "r²SCAN", "program": "our DFT code", "energy_above_hull_meV_per_atom": 11, "magnetic_order": "antiferromagnetic"}, "notes_on_the_results": {"notes": ["Within 1.5 eV of the Fermi level the density of states, per eV and atom and averaged over about 0.1 eV, is highest (0.78) at −0.65 eV. It stays above half of that from −0.88 to −0.43 eV. Within 1.5 eV of the Fermi level it is lowest (0.000) at +1.20 eV.", "The remaining notes are on the crystal's structure and ground state.", "The Ir ions lie on a symmetry axis and, by a rough count from the net moment, may have their d level partly filled, and no run started from a Jahn–Teller distortion that alternates from ion to ion. So r²SCAN could have missed a gap that needs such a distortion, or an order of the orbitals or charges.", "Spin–orbit coupling takes the ground state's density of states at the Fermi level from 0.16 to 0.20 per eV per atom.", "By the formula's charges, its Ir has four 5d electrons, and in an octahedron spin–orbit coupling usually leaves such an ion with no moment (J = 0). So the real crystal may well have no moments on Ir, and no order of them. In our tests K₂OsBr₆ and Ba₂YIrO₆ kept their moments even with the coupling, though both are really non-magnetic (Warzanowski et al., doi:10.1103/PhysRevB.108.125120, 2023; and Hammerath et al., arXiv:1707.06027, 2017)."]}, "run_times": {"this_property": ["Our DFT code, r²SCAN single point with density of states, 2 runs (30 atoms, 192 k-points, 980-point k-mesh for the density of states, spin-polarised): 63 to 68 s each on 16 vCPUs (AMD EPYC).", "Of these, the runs added for the analysis of the shells (methods run: r²SCAN) used 18 vCPU-minutes.", "Of these, the runs added for the analysis of the Fermi level (methods run: r²SCAN) used 17 vCPU-minutes.", "A calculation may also rest on runs that weren't added for it."]}}